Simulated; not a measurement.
{"formula": "TaVW14", "space_group": "Cmmm", "property": "optical response and colour of a metal", "method": {"name": "r²SCAN", "program": "dft", "known_error": "In our tests on 21 metals, its reflectance near 633 nm missed the measured one by 4 percentage points in the median, but by 19 to 28 in copper, TiN and AuAl₂, and in an earlier test by 38 in VN."}, "notes": ["The spectrum is that of independent particles, without local fields or spin–orbit coupling. The free electrons' damping isn't calculated, but taken as 0.1 eV. The transitions between bands are smeared by 0.1 eV, and their lifetimes, which would smooth peaks and dips, are left out.", "A reflectance is a flat surface's at normal incidence, and the colour is that of its mirror reflection in daylight. They and ε are means over polarisations. The film is free-standing and has that mean ε, and the sunlight is AM1.5G. The sphere is far smaller than the wavelength, and a value for a range is a mean over photon energy.", "The lowest plasmon is taken as the first energy at which ε₁ rises through zero with an ε₂ under 2, or under 5 if that zero is sharp."], "structure": {"cell": {"a": 6.327, "b": 8.956, "c": 8.951}, "sites": [["Ta", "2a", 0, 0, 0], ["V", "2b", 0.5, 0, 0], ["W", "2c", 0.5, 0, 0.5], ["W", "2d", 0, 0, 0.5], ["W", "4e", 0.25, 0.25, 0], ["W", "4f", 0.25, 0.25, 0.5], ["W", "8n", 0, 0.2503, 0.2494], ["W", "8o", 0.2525, 0, 0.2507]], "relaxed_in": "r²SCAN", "starting_structure": "a calculated one from the Alexandria database"}, "values": {"unscreened_plasma_energy_of_free_electrons_eV": 6.68, "least_unscreened_plasma_energy_over_polarisations_eV": 6.61, "polarisation_of_plasmon_and_onset": "none, as they are those of the mean ε", "lowest_plasmon_eV": null, "interband_onset_eV": null, "reflectance_percent": {"450 nm": 52, "550 nm": 55, "633 nm": 57, "650 nm": 58}, "permittivity_at_633_nm": {"ε1": 0.23, "ε2": 25}, "interband_ε2": {"0.5 eV": 23, "0.75 eV": 24, "1 eV": 30, "1.25 eV": 32, "1.5 eV": 30, "2 eV": 24, "3 eV": 20, "5 eV": 22}, "colour_CIELAB": {"L*": 79, "a*": 1, "b*": 3, "C*": 3}, "sunlight_absorbed_by_an_opaque_piece_percent": 38, "daylight_through_a_10_nm_film_percent": 19, "width_of_hyperbolic_range_eV": 0.0, "absorption_of_a_small_sphere_in_water_um2_per_um3": {"400 to 700 nm": 11, "700 to 1350 nm": 4.5}, "mean_interband_ε2_from_800_to_2500_nm": 28}, "ground_state": {"method": "r²SCAN", "program": "dft", "energy_above_hull_meV_per_atom": 9, "magnetic_order": "none"}, "notes_on_the_results": {"notes": ["The free electrons' plasma energy is 6.68 eV (6.7 along a, 6.7 along b and 6.6 along c). The mean ε₁ first rises through zero at 1.92 eV, but with an ε₂ of 26 that is too damped to count as a plasmon. The mean ε has no plasmon up to 24 eV.", "Up to 8 eV, the mean ε₂ of the transitions between bands has local peaks of 32 at 1.2 eV and 24 at 5.4 eV. It is already over 1 at 0.3 eV, the lowest energy that is looked at, so no onset is given.", "At 633 nm, by axis, ε is 0.59 + 26i along a, −0.24 + 25i along b and 0.35 + 25i along c.", "The absorption of a small sphere of it in water has no strong, clear peak between 0.5 and 5 eV, but rises to 23 μm² per μm³ by 5 eV. The sphere's plasmon needs ε₁ near −3.5 and a small ε₂.", "From 1.85 eV to 1.99 eV, ε₁ is negative for one polarisation and positive for another. But to count as hyperbolic it has to be larger in size than ε₂ in both, and no such range is 0.05 eV wide. Within that stretch it comes nearest at 1.92 eV, where ε is 0.44 + 26i along a, −0.48 + 25i along b and 0.09 + 26i along c."]}, "run_times": {"this_property": ["r²SCAN single point with independent-particle optics (16 atoms, 256 k-points, 272 bands, k·p interpolation between the k-points): 2.8 min on 16 vCPUs (AMD EPYC)."]}}